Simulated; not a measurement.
{"material": "amorphous SiO₂/largely crystalline HfO₂ with an oxide layer of 75% Zr and 25% Pr", "family": "dipole layers between amorphous silica and largely crystalline hafnia", "design": {"dopant": "Pr", "codopant": "Zr", "share": 75}, "added_cations_1e14_per_cm2": {"Pr": 1.81, "Zr": 5.44}, "method": "Learned potentials made this structure. NEP89 quenched the two films, and PET-MAD relaxed them, and then, with every mass set to 25 u, melted the middle of the stack at 5000 K, held it at 3200 K for 4.5 ps, cooled it to 1400 K in 9 ps and then to 100 K, and relaxed it. r²SCAN in our DFT code at 500 eV (PAW, Γ point, dipole correction) then relaxed it for up to 12 steps, towards 0.12 eV/Å. Atoms tagged 0 stayed where the potentials put them, and those tagged 2 moved as one body. The undoped stacks' and crystalline oxides' values were calculated beforehand in our DFT code, with the same PAW files. A threshold shift is the vacuum step of a blank, which is the same stack with a layer of HfO₂, less this stack's. The learned potential is poor for open 4f shells, so it melted La in place of Pr, and only the DFT relaxation tells the two apart. There Pr is trivalent, with its 4f electrons held in the core, so their levels are left out of the gap.", "check_against_measurements": "This method missed its check: for six elements, differences between mean shifts were 0.32 V off, where 0.25 was allowed and predicting no change gives 0.44. That supports a large change's direction, and not its size. The other quantities are unchecked. No measured shift was compared for Pr. No measured shift was compared for Zr.", "limits": "There is no silicon channel, gate metal or fixed charge, and the layer was put at the interface by hand. The potentials have no explicit long-range electrostatics. PET-MAD's energies favour large dipoles more than r²SCAN's do, so it probably exaggerates differences between layers. The slab's free faces can set its gap. The melt's height is fixed by an assumed volume for each oxide, which the added thickness mostly repeats.", "note": "This is one small glass. Its step scatters from glass to glass by 0.6 to 1.2 V, depending on the layer, so only the mean of many is a prediction. A state's shares are as our DFT code divides it among the atoms, and another division would give other shares.", "caution": "Some of these results are doubtful; see the notes after them.", "zero_of_the_shifts": "The blank only adds HfO₂ to HfO₂, which should shift nothing, yet its vacuum step lies 0.26 ± 0.05 V from that of the stack with no layer, for an unknown cause. So the zero of these shifts is unsure by about that much, and those from the blank were mostly more negative than the measured ones.", "threshold_shift_of_all_cells_V": {"mean": -0.261, "standard_error": 0.068, "cells": 128, "mean_from_the_stack_with_no_layer": 0.004}, "r2SCAN": {"vacuum_step_hafnia_less_silica_eV": -1.331, "slab_gap_eV": 4.349, "highest_filled_state_shares": {"O": 0.95, "Si": 0.0, "Hf": 0.04, "Zr": 0.0, "Pr": 0.0}, "lowest_empty_state_shares": {"O": 0.38, "Si": 0.02, "Hf": 0.01, "Zr": 0.53, "Pr": 0.06}, "threshold_shift_V": 0.365, "largest_force_left_eV_per_angstrom": 0.046, "dopants": {"Pr": {"effective_coordination_number": 4.72, "oxygen_bond_angstrom": 2.387, "share_of_its_oxygens_on_Si": 0.25, "share_of_its_oxygens_on_Hf": 0.75}, "Zr": {"effective_coordination_number": 5.23, "oxygen_bond_angstrom": 2.066, "share_of_its_oxygens_on_Si": 0.34, "share_of_its_oxygens_on_Hf": 0.62}}, "Si_O_Si_bridges": 42, "oxygens_on_one_Si": 12, "O_O_bonds": 0}, "HSE06_on_that_structure": {"vacuum_step_hafnia_less_silica_eV": -1.422, "slab_gap_eV": 5.476}, "structure_from_the_learned_potentials": {"cell_angstrom": [10.5, 10.5, 29.0], "elements": "O Si Si Si O O O Si O O O O O O O Si O O Si Si O O Si O O Si O O Si O Si O Si O Si O O O Si O O O O O Si Si O O O Si O O O O Si O O Si O O O O O Si O Si O Si Si Si O O O O Hf O O O Hf Hf O Hf O Hf Hf O O Hf O O O O Hf O O O O Hf Hf O O O Hf O O Hf O O O O Hf O Hf Hf O O Hf Hf Hf O O O O O O O O O Hf O O Hf Hf Hf Hf O O O O Hf O O O O O O Zr O O Pr O Zr O O Zr Zr Zr O O O Pr O O O O Zr O", "tags": "00010101100101010011101101110001011110000001000010010101011110101100010112121211111222221212111212222222112122211212121121221211112122121122211111111111111111111111111", "positions_angstrom": [[7.743, 0.365, 5.401], [9.655, 6.299, 8.02], [7.18, 1.645, 6.276], [8.701, 6.983, 11.006], [1.966, 5.513, 5.603], [2.532, 3.744, 9.521], [10.245, 7.582, 7.235], [3.714, 0.367, 11.935], [2.512, 0.474, 10.774], [6.762, 8.245, 5.206], [7.498, 1.3, 7.854], [0.156, 2.894, 10.786], [8.402, 5.485, 7.369], [9.372, 8.543, 14.829], [0.429, 5.288, 7.941], [9.773, 2.207, 11.983], [3.124, 0.401, 6.627], [3.268, 7.054, 7.365], [2.642, 8.395, 13.228], [1.569, 3.794, 10.794], [7.197, 6.422, 10.972], [9.973, 4.476, 5.65], [5.691, 5.789, 10.822], [4.83, 6.312, 12.079], [5.882, 6.712, 7.194], [0.775, 6.233, 12.367], [8.725, 8.564, 11.425], [7.62, 10.198, 9.862], [1.796, 0.036, 7.497], [5.55, 1.588, 6.077], [4.544, 6.226, 7.952], [1.6, 7.632, 12.217], [3.195, 3.532, 8.044], [9.322, 6.758, 9.528], [1.992, 2.258, 13.292], [6.458, 2.075, 14.119], [0.407, 1.832, 13.108], [1.057, 1.199, 8.392], [6.973, 10.341, 8.403], [4.412, 6.795, 5.067], [4.245, 4.676, 7.57], [9.366, 8.758, 5.215], [4.045, 2.17, 8.152], [5.827, 4.165, 10.868], [7.913, 9.271, 5.796], [8.308, 4.665, 5.972], [7.144, 5.593, 5.168], [2.264, 9.379, 8.543], [1.616, 7.421, 16.399], [2.872, 6.86, 5.788], [5.365, 10.351, 8.045], [4.886, 6.336, 9.522], [7.734, 9.245, 7.444], [5.099, 1.17, 11.652], [6.051, 6.814, 5.582], [2.402, 3.254, 12.089], [7.751, 3.126, 5.946], [8.99, 9.977, 10.722], [1.718, 9.307, 14.187], [8.373, 5.695, 18.278], [1.12, 5.598, 13.816], [1.903, 3.441, 7.032], [9.65, 6.332, 12.155], [0.908, 4.65, 6.509], [1.223, 5.323, 11.104], [8.213, 7.45, 15.247], [0.64, 10.018, 6.526], [0.274, 8.526, 6.035], [4.538, 0.976, 7.195], [1.457, 10.494, 9.66], [1.712, 7.989, 5.397], [0.001, 9.958, 10.116], [3.465, 7.522, 19.988], [2.149, 5.798, 22.112], [9.736, 2.26, 19.749], [10.122, 2.302, 21.905], [0.564, 9.229, 18.105], [2.15, 9.298, 22.114], [4.476, 2.339, 19.861], [1.894, 4.114, 18.576], [7.803, 8.004, 16.719], [7.186, 4.07, 18.532], [6.12, 9.293, 18.444], [3.616, 9.297, 23.512], [6.28, 0.554, 22.41], [7.395, 2.305, 22.113], [4.867, 5.803, 21.928], [6.28, 7.552, 22.41], [0.736, 0.546, 20.186], [4.91, 0.551, 23.885], [3.418, 7.315, 14.184], [7.726, 4.054, 23.929], [9.992, 9.278, 19.836], [3.116, 5.766, 18.106], [5.704, 2.392, 18.25], [7.392, 9.303, 22.115], [3.085, 2.338, 18.202], [3.615, 2.296, 23.512], [8.872, 2.302, 23.493], [10.165, 7.552, 23.86], [7.724, 0.555, 23.928], [10.121, 5.801, 21.905], [3.614, 5.797, 23.51], [4.867, 9.302, 21.929], [9.349, 2.786, 15.222], [0.585, 2.228, 16.074], [2.467, 7.546, 23.928], [5.976, 0.672, 20.239], [2.468, 4.047, 23.928], [4.911, 7.548, 23.885], [1.036, 0.547, 22.393], [8.729, 7.697, 19.768], [1.986, 7.498, 18.514], [1.036, 4.047, 22.39], [0.683, 3.921, 20.224], [2.467, 0.547, 23.933], [9.726, 5.778, 19.819], [8.872, 5.801, 23.492], [2.204, 5.687, 15.473], [1.336, 4.22, 16.579], [10.166, 4.049, 23.861], [5.967, 7.512, 20.293], [10.163, 0.552, 23.86], [4.911, 4.051, 23.886], [0.797, 7.652, 20.269], [4.868, 2.304, 21.929], [3.481, 0.553, 20.021], [1.826, 0.536, 16.459], [2.059, 0.515, 18.506], [6.353, 4.546, 13.514], [2.15, 2.296, 22.114], [4.61, 9.275, 19.808], [1.035, 7.548, 22.39], [8.871, 9.301, 23.493], [6.992, 0.715, 18.422], [7.394, 5.802, 22.113], [0.655, 5.845, 18.516], [3.396, 4.079, 20.054], [7.726, 7.552, 23.927], [6.28, 4.053, 22.411], [10.121, 9.302, 21.905], [5.975, 4.038, 20.242], [0.524, 2.269, 18.155], [8.7, 0.289, 19.546], [6.825, 3.929, 16.377], [3.082, 1.074, 13.255], [4.538, 5.793, 19.796], [8.286, 2.349, 18.27], [8.47, 3.078, 12.438], [8.023, 0.311, 14.803], [5.853, 5.802, 18.262], [7.983, 4.124, 14.784], [8.724, 5.91, 15.159], [6.601, 0.683, 16.444], [7.127, 7.396, 18.487], [6.349, 2.802, 12.235], [0.671, 9.301, 15.845], [3.153, 9.284, 18.279], [8.679, 4.003, 20.07], [9.008, 0.75, 11.746], [4.978, 2.561, 15.95], [4.09, 5.014, 15.219], [9.917, 0.425, 15.935], [6.796, 7.487, 14.39], [2.104, 2.789, 14.784], [5.224, 6.252, 13.984], [3.729, 9.284, 12.356]]}, "structure_after_r2SCAN": {"cell_angstrom": [10.5, 10.5, 29.0], "elements": "O Si Si Si O O O Si O O O O O O O Si O O Si Si O O Si O O Si O O Si O Si O Si O Si O O O Si O O O O O Si Si O O O Si O O O O Si O O Si O O O O O Si O Si O Si Si Si O O O O Hf O O O Hf Hf O Hf O Hf Hf O O Hf O O O O Hf O O O O Hf Hf O O O Hf O O Hf O O O O Hf O Hf Hf O O Hf Hf Hf O O O O O O O O O Hf O O Hf Hf Hf Hf O O O O Hf O O O O O O Zr O O Pr O Zr O O Zr Zr Zr O O O Pr O O O O Zr O", "tags": "00010101100101010011101101110001011110000001000010010101011110101100010112121211111222221212111212222222112122211212121121221211112122121122211111111111111111111111111", "positions_angstrom": [[7.743, 0.365, 5.401], [9.655, 6.299, 8.02], [7.18, 1.645, 6.276], [8.564, 6.94, 10.974], [1.966, 5.513, 5.603], [2.498, 3.71, 9.525], [10.245, 7.582, 7.235], [3.521, 0.361, 11.973], [2.342, 0.491, 10.808], [6.762, 8.245, 5.206], [7.498, 1.3, 7.854], [0.102, 2.802, 10.779], [8.402, 5.485, 7.369], [8.823, 8.619, 14.756], [0.429, 5.288, 7.941], [9.64, 2.171, 11.954], [3.124, 0.401, 6.627], [3.268, 7.054, 7.365], [2.296, 8.424, 13.219], [1.491, 3.752, 10.776], [7.037, 6.445, 10.972], [9.973, 4.476, 5.65], [5.52, 5.846, 10.833], [4.567, 6.377, 12.022], [5.882, 6.712, 7.194], [0.589, 6.167, 12.32], [8.645, 8.512, 11.398], [7.594, 10.221, 9.876], [1.796, 0.036, 7.497], [5.55, 1.588, 6.077], [4.544, 6.226, 7.952], [1.36, 7.596, 12.163], [3.195, 3.532, 8.044], [9.229, 6.737, 9.508], [1.841, 2.32, 13.339], [6.127, 2.217, 14.05], [0.212, 2.033, 13.221], [1.057, 1.199, 8.392], [6.973, 10.341, 8.403], [4.412, 6.795, 5.067], [4.245, 4.676, 7.57], [9.366, 8.758, 5.215], [4.045, 2.17, 8.152], [5.604, 4.221, 10.802], [7.913, 9.271, 5.796], [8.308, 4.665, 5.972], [7.144, 5.593, 5.168], [2.264, 9.379, 8.543], [1.019, 7.507, 16.277], [2.872, 6.86, 5.788], [5.365, 10.351, 8.045], [4.804, 6.427, 9.506], [7.734, 9.245, 7.444], [4.918, 1.13, 11.665], [6.051, 6.814, 5.582], [2.301, 3.272, 12.12], [7.751, 3.126, 5.946], [8.964, 9.92, 10.722], [1.278, 9.355, 14.059], [7.61, 5.76, 18.181], [0.898, 5.546, 13.776], [1.903, 3.441, 7.032], [9.466, 6.224, 12.109], [0.908, 4.65, 6.509], [1.085, 5.272, 11.061], [7.699, 7.54, 15.258], [0.64, 10.018, 6.526], [0.274, 8.526, 6.035], [4.538, 0.976, 7.195], [1.381, 10.468, 9.637], [1.712, 7.989, 5.397], [-0.076, 9.883, 10.01], [2.662, 7.541, 19.86], [1.306, 5.842, 21.987], [8.985, 2.314, 19.593], [9.279, 2.347, 21.78], [-0.168, 9.278, 17.974], [1.307, 9.343, 21.99], [3.694, 2.394, 19.723], [1.13, 4.15, 18.438], [7.263, 8.152, 16.706], [6.433, 4.126, 18.45], [5.336, 9.337, 18.318], [2.772, 9.341, 23.387], [5.437, 0.598, 22.285], [6.552, 2.35, 21.988], [4.024, 5.848, 21.803], [5.437, 7.596, 22.286], [-0.066, 0.601, 20.062], [4.067, 0.595, 23.76], [3.039, 7.363, 14.224], [6.883, 4.098, 23.804], [9.216, 9.322, 19.697], [2.382, 5.817, 17.882], [4.938, 2.435, 18.102], [6.549, 9.348, 21.99], [2.314, 2.378, 18.118], [2.772, 2.341, 23.387], [8.029, 2.347, 23.368], [9.321, 7.597, 23.735], [6.881, 0.6, 23.803], [9.278, 5.846, 21.78], [2.771, 5.842, 23.385], [4.024, 9.347, 21.804], [8.89, 2.903, 15.096], [0.112, 2.281, 15.88], [1.624, 7.591, 23.804], [5.176, 0.718, 20.111], [1.624, 4.092, 23.803], [4.068, 7.593, 23.761], [0.192, 0.592, 22.268], [7.941, 7.751, 19.674], [1.212, 7.549, 18.386], [0.192, 4.092, 22.266], [-0.109, 3.954, 20.078], [1.624, 0.591, 23.808], [8.969, 5.835, 19.685], [8.029, 5.846, 23.368], [1.832, 5.751, 15.525], [0.763, 4.256, 16.404], [9.323, 4.093, 23.736], [5.168, 7.56, 20.168], [9.32, 0.596, 23.736], [4.068, 4.095, 23.762], [-0.012, 7.675, 20.136], [4.025, 2.348, 21.804], [2.691, 0.599, 19.922], [1.247, 0.551, 16.362], [1.303, 0.557, 18.414], [6.065, 4.636, 13.411], [1.307, 2.34, 21.99], [3.83, 9.316, 19.683], [0.192, 7.593, 22.266], [8.028, 9.346, 23.368], [6.223, 0.758, 18.308], [6.551, 5.847, 21.989], [-0.095, 5.879, 18.363], [2.602, 4.159, 19.908], [6.882, 7.596, 23.802], [5.437, 4.097, 22.286], [9.277, 9.346, 21.78], [5.164, 4.081, 20.12], [-0.218, 2.322, 17.963], [7.924, 0.307, 19.386], [6.223, 4.016, 16.337], [2.902, 1.103, 13.29], [3.771, 5.846, 19.654], [7.518, 2.395, 18.179], [8.211, 2.923, 12.167], [7.438, 0.3, 14.731], [5.103, 5.874, 18.138], [7.479, 4.209, 14.859], [8.217, 6.011, 15.23], [5.947, 0.702, 16.325], [6.376, 7.471, 18.377], [6.128, 2.844, 12.132], [0.141, 9.363, 15.681], [2.402, 9.326, 18.184], [7.909, 4.057, 19.958], [9.104, 0.619, 11.808], [4.403, 2.594, 15.755], [3.701, 5.016, 15.179], [9.403, 0.518, 15.702], [6.3, 7.575, 14.381], [1.98, 2.769, 14.863], [4.818, 6.271, 13.944], [3.463, 9.29, 12.425]]}, "notes_on_the_results": {"known_limit": "Where our DFT code holds a lanthanide's 4f shell in the core, it uses pslibrary's PAW files with an added f projector. That projector was set by agreement with VASP, so a repeat in VASP isn't wholly independent. "}, "run_times": ["melt and quench of 2 cells with the learned potential PET-MAD, 64 runs (167 atoms): 2,138 to 7,939 s each on 4 vCPUs (AMD EPYC, Intel Xeon).", "r²SCAN relaxation in our DFT code, 128 runs (167 atoms): 136 to 1,283 s each on 16 vCPUs (AMD EPYC, Intel Xeon).", "HSE06 single point in our DFT code, 4 runs (167 atoms): 531 to 1,352 s each on 16 vCPUs (AMD EPYC, Intel Xeon)."]}